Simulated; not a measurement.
{"formula": "LaCo", "space_group": "R-3m", "property": "plasma frequency and Fermi velocity", "method": {"name": "r²SCAN+rVV10", "program": "The DFT code and BoltzTraP2 26.3.1", "known_error": "In our tests on 28 metals, its plasma frequencies missed the measured ones by 13% in the median and were mostly too high, most of all in the magnets Fe and FeSn, at 1.7 and 2.6 times the measured."}, "notes": ["BoltzTraP2 interpolated the bands from 598 irreducible k-points. The sums over the Fermi surface are at 300 K, without spin–orbit coupling. The plasma frequency is Drude's, unscreened. All electrons are taken to have one mean free path λ, which isn't calculated. Correlations that make electrons heavier are left out.", "These are the figures of the magnetic order that is given, and can change much with that order.", "The remaining notes are on the crystal's structure and ground state.", "r²SCAN puts the magnetic metals Cr, Fe and Co too low in energy beside many of their compounds, so one that has been made can seem unstable, most of all where that element is among its competing phases.", "r²SCAN+rVV10 can give a metal moments that are too large, or that the real one lacks, and can choose the wrong order."], "caution": "The crystal's structure or ground state is in some doubt; see the notes after the results.", "structure": {"cell": {"a": 4.009, "c": 21.716}, "sites": [["La", "6c", 0, 0, 0.092], ["Co", "6c", 0, 0, 0.3332]], "relaxed_in": "r²SCAN+rVV10", "starting_structure": "a calculated one from the Open Quantum Materials Database"}, "values": {"plasma_frequency_eV": 2.77, "rms_fermi_velocity_1e5_m_per_s": 3.21, "resistivity_times_mean_free_path_1e-16_ohm_m2": 22.8, "lowest_plasma_frequency_eV": 1.6, "highest_plasma_frequency_eV": 3.2, "resistivity_times_mean_free_path_along_best_axis_1e-16_ohm_m2": 17.4, "resistivity_times_mean_free_path_along_worst_axis_1e-16_ohm_m2": 60.2, "spin_polarisation_of_current_percent": 7}, "ground_state": {"method": "r²SCAN+rVV10", "program": "dft", "energy_above_hull_meV_per_atom": 54, "magnetic_order": "ferromagnetic"}, "notes_on_the_results": {"notes": ["The plasma frequency is 3.20 eV in the ab plane and 1.60 along c, with a root mean square of 2.77.", "The resistivity times λ is 17.4 × 10⁻¹⁶ Ω m² in the ab plane and 60.2 along c, with a harmonic mean of 22.8.", "The mean plasma frequency is 2.03 eV for the majority spin and 1.89 eV for the minority spin, which add in squares. In these sums the two spins have 0.44 and 0.28 states per eV and atom, with root-mean-square velocities of 3.01 and 3.48 × 10⁵ m/s. With one relaxation time, the current's spin polarisation is 7%, in favour of the majority spin.", "The remaining notes are on the crystal's structure and ground state.", "The crystal's strongest bonds, judged by their lengths, formed layers before its relaxation, and now form a three-dimensional network.", "The crystal lies 54 meV per atom above another structure of this formula, one from our own calculations in space group P6_3/mmc."]}, "run_times": {"this_property": ["r²SCAN+rVV10 single point with band energies, 5 runs (4 atoms, 2,646 k-points, spin-polarised): from 18 s (bands at 98 k-points) to 38 s (bands at 320 k-points) on 16 vCPUs, summing to 2.0 min.", "BoltzTraP2, band interpolation and Boltzmann transport, 3 runs (4 atoms, 7 bands): from 5 s (98 irreducible k-points) to 7 s (598 irreducible k-points) on 4 vCPUs (AMD EPYC), summing to 17 s.", "Together these used 33 vCPU-minutes."]}}